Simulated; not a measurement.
{"formula": "ScAsS3", "space_group": "Pnma", "property": "self-trapping of a carrier as a small polaron", "of": {"carrier": "electron"}, "method": {"name": "r²SCAN+rVV10 supercell at one k-point, searched from several distortions in PBEsol, with the carrier's self-interaction avoided by taking its energy from an orbital of the distorted, neutral cell and its forces from a run with a twentieth of it", "program": "VASP 6.6.1, with our DFT code for the permittivities", "known_error": "In 34 cases in oxides and halides, of which only three were free holes, it agreed with measurement on whether a carrier traps itself."}, "notes": ["A starting distortion around a single atom was calculated for As and Sc, and for no other element.", "Only a few of the crystal's bonds and sites were distorted, so a trap elsewhere isn't ruled out."], "caution": "The crystal's structure or ground state is in some doubt; see the notes after the results.", "values": {"trapping_energy_eV": 0.0}, "structure": {"cell": {"a": 9.532, "b": 3.614, "c": 12.889}, "sites": [["Sc", "4c", 0.1503, 0.25, 0.0364], ["As", "4c", 0.0607, 0.25, 0.639], ["S", "4c", 0.1624, 0.25, 0.478], ["S", "4c", 0.304, 0.25, 0.2062], ["S", "4c", 0.4926, 0.25, 0.6183]], "relaxed_in": "r²SCAN+rVV10", "starting_structure": "a calculated one from the Alexandria database"}, "ground_state": {"method": "r²SCAN+rVV10", "program": "our DFT code", "energy_above_hull_meV_per_atom": 48, "magnetic_order": "none"}, "notes_on_the_results": {"notes": ["The supercell has 60 atoms, and its images lie 9.5 Å apart. In that cell, at one mean-value k-point, away from Γ, VASP relaxed three starting distortions with PBEsol, in which none bound the electron, and then the likeliest of them with r²SCAN+rVV10. In r²SCAN+rVV10, at that k-point, the undistorted cell's lowest empty orbital is 55% on As, 38% on S and 7% on Sc, counting only what lies within spheres about the atoms, which would miss much of it if it is s-like.", "No self-trapped electron was found. From the likeliest starting structure it spread too far to count as localised in both functionals, even when the forces that it exerts on the atoms were artificially increased. So the trapping energy is given as 0. A large polaron, wider than the cell, isn't ruled out.", "The remaining notes are on the crystal's structure and ground state.", "At its size, the gap in r²SCAN+rVV10 is typically 20 to 40% too narrow, by our tests, and can be under half the real one."]}, "run_times": {"this_property": ["Our DFT code, r²SCAN single point, 2 runs (20 atoms): 14 s (20 k-points) and 29 s (84 k-points) on 4 vCPUs (AMD EPYC).", "Our DFT code, r²SCAN single point with band energies (20 atoms, 20 k-points, bands at 66 k-points): 11 s on 16 vCPUs (AMD EPYC).", "Our DFT code, r²SCAN single point with band energies, 4 runs (20 atoms, 20 k-points): from 13 s (bands at 5 k-points) to 19 s (bands at 14 k-points) on 4 vCPUs (AMD EPYC), summing to 66 s.", "Our DFT code, r²SCAN DFPT Γ-point phonons, permittivity and Born charges with their ground state (20 atoms, 60 k-points, further k-points of its own for the field's response): 2.6 min on 16 vCPUs (AMD EPYC)."]}}